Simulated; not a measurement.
{"formula": "ScZnGaGe", "space_group": "Pmmm", "property": "plasma frequency and Fermi velocity", "method": {"name": "r²SCAN", "program": "The DFT code and BoltzTraP2 26.3.1", "known_error": "In our tests on 28 metals, its plasma frequencies missed the measured ones by 13% in the median and were mostly too high, most of all in the magnets Fe and FeSn, at 1.7 and 2.6 times the measured."}, "notes": ["BoltzTraP2 interpolated the bands from 3300 irreducible k-points. The sums over the Fermi surface are at 300 K, without spin–orbit coupling. The plasma frequency is Drude's, unscreened. All electrons are taken to have one mean free path λ, which isn't calculated. Correlations that make electrons heavier are left out."], "values": {"plasma_frequency_eV": 6.67, "rms_fermi_velocity_1e5_m_per_s": 8.19, "resistivity_times_mean_free_path_1e-16_ohm_m2": 9.99, "lowest_plasma_frequency_eV": 6.41, "highest_plasma_frequency_eV": 7.13, "resistivity_times_mean_free_path_along_best_axis_1e-16_ohm_m2": 8.8, "resistivity_times_mean_free_path_along_worst_axis_1e-16_ohm_m2": 10.8}, "structure": {"cell": {"a": 3.945, "b": 4.006, "c": 4.252}, "sites": [["Sc", "1a", 0, 0, 0], ["Zn", "1g", 0, 0.5, 0.5], ["Ga", "1d", 0.5, 0, 0.5], ["Ge", "1f", 0.5, 0.5, 0]], "relaxed_in": "r²SCAN", "starting_structure": "a calculated one from the Alexandria database"}, "ground_state": {"method": "r²SCAN", "program": "dft", "energy_above_hull_meV_per_atom": 54, "magnetic_order": "none"}, "notes_on_the_results": {"notes": ["The plasma frequency is 7.13 eV along a, 6.42 along b and 6.41 along c, with a root mean square of 6.67. On their own k-mesh, these sums have 0.43 states per eV and atom at the Fermi level.", "The resistivity times λ is 8.80 × 10⁻¹⁶ Ω m² along a, 10.6 along c and 10.8 along b, with a harmonic mean of 9.99."]}, "run_times": {"this_property": ["r²SCAN single point with band energies, 5 runs (4 atoms, 640 k-points): from 10 s (bands at 195 k-points) to 14 s (bands at 320 k-points) on 4 vCPUs (AMD EPYC), summing to 61 s.", "r²SCAN single point with band energies, 3 runs (4 atoms, 640 k-points): from 8 s (bands at 1,224 k-points) to 10 s (bands at 1,650 k-points) on 16 vCPUs (AMD EPYC), summing to 27 s.", "BoltzTraP2, band interpolation and Boltzmann transport, 3 runs (4 atoms): from 6 s (2 bands, 195 irreducible k-points) to 10 s (2 bands, 1,224 irreducible k-points) on 4 vCPUs (AMD EPYC), summing to 24 s.", "BoltzTraP2, band interpolation and Boltzmann transport (4 atoms, 3 bands, 3,300 irreducible k-points): 65 s on 32 vCPUs (AMD EPYC).", "Together these used 48 vCPU-minutes."]}}